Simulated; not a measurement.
{"formula": "RbSrScF6", "space_group": "Imma", "property": "electric field gradients and quadrupole couplings", "method": {"name": "r²SCAN", "program": "dft", "known_error": "In our tests on 74 crystals, 83 quadrupole couplings of various elements lay typically 10% from the measured ones, and within 25% four times in five, though small ones can be far off."}, "notes": ["The gradients are for atoms at rest. Vzz is the tensor's principal value of largest size. A coupling is the size of eQVzz/h, for the isotope's tabulated quadrupole moment Q (Stone, IAEA, INDC(NDS)-0833, 2021). A site's number counts its element's sites in the structure's order.", "The remaining notes are on the crystal's structure and ground state.", "The gap of a halide in r²SCAN is typically 25 to 35% too narrow, by our tests."], "caution": "Some of these results are doubtful; see the notes after them.", "values": {"sites": {"Rb": {"Vzz_1e21_V_per_m2": 2.62, "asymmetry": 0.57, "isotope": "87Rb", "quadrupole_coupling_size_MHz": 8.47, "highest_NQR_line_MHz": 4.46}, "Sr": {"Vzz_1e21_V_per_m2": 8.93, "asymmetry": 0.92, "isotope": "87Sr", "quadrupole_coupling_size_MHz": 65.8, "highest_NQR_line_MHz": 10.2}, "Sc": {"Vzz_1e21_V_per_m2": 5.8, "asymmetry": 0.13, "Vzz_axis": "along a", "isotope": "45Sc", "quadrupole_coupling_size_MHz": 30.9, "highest_NQR_line_MHz": 6.6}, "F1": {"Vzz_1e21_V_per_m2": 2.15, "asymmetry": 0.86}, "F2": {"Vzz_1e21_V_per_m2": 0.43, "asymmetry": 0.44}, "F3": {"Vzz_1e21_V_per_m2": -1.74, "asymmetry": 0.88}}}, "structure": {"cell": {"a": 7.651, "b": 7.917, "c": 10.476}, "sites": [["Rb", "4e", 0, 0.25, 0.5973], ["Sr", "4a", 0, 0, 0], ["Sc", "4c", 0.25, 0.25, 0.25], ["F", "4e", 0, 0.25, 0.1794], ["F", "4e", 0, 0.25, 0.8778], ["F", "16j", 0.216, 0.0729, 0.382]], "relaxed_in": "r²SCAN", "starting_structure": "a calculated one from the Alexandria database"}, "ground_state": {"method": "r²SCAN", "program": "dft", "energy_above_hull_meV_per_atom": 69, "magnetic_order": "none"}, "notes_on_the_results": {"notes": ["Among the atoms of Sc, Vzz lies along 2 different directions.", "Where the asymmetry is near 1, Vzz's sign and axis say little."]}, "run_times": {"this_property": ["r²SCAN single point with electric field gradients (18 atoms, 5×5×5 k-mesh): 20 s on 4 vCPUs (Intel Xeon)."]}}